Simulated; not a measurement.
{"formula": "K2MoI2Cl4", "space_group": "C2/m", "property": "refractive index and optical absorption", "method": {"name": "r²SCAN+U+rVV10 by independent particles, moved to HSE06's gap, without excitons, local fields, phonons or spin–orbit coupling", "program": "dft", "known_error": "We have no test on magnets, and in our tests on 54 other crystals with direct gaps over 1.2 eV, it missed the refractive index measured below the gap by 3% on average."}, "notes": ["In a magnet one shift for all transitions is crude, and those within an ion's own shell, which colour many such crystals, are missing. If p, d or f levels of I form a band edge, spin–orbit coupling mixes them, which can brighten a weak or forbidden transition, though not one that parity forbids, and can shrink the spread between polarisations.", "Spin–orbit coupling, which is left out, may change the gap and this spectrum.", "The onsets share the error of HSE06's gap. In our one test on a magnet of a 4d or 5d metal HSE06's gap was about 2 eV wider than the measured one, and in 44 magnetic insulators of 3d metals it missed by 0.7 eV on average.", "The remaining notes are on the crystal's structure and ground state.", "r²SCAN+U+rVV10 can choose the wrong magnetic order, or give one to a crystal that really has none."], "caution": "Some of these results are doubtful; see the notes after them.", "values": {"refractive_index_at_long_wavelengths": 2.01, "electronic_permittivity": 4.05, "refractive_index_at_589_nm": 2.12, "refractive_index_at_589_nm_by_polarisation": {"at 11° from c": 2.08, "along b": 2.09, "at 44° from a": 2.2}, "birefringence_at_long_wavelengths": 0.104, "birefringence_at_589_nm": 0.128, "abbe_number": null, "onset_of_direct_absorption_at_1_per_μm_eV": 1.66, "onset_above_band_gap_eV": 0.39, "onset_of_direct_absorption_at_10_per_μm_eV": 2.93, "direct_absorption_at_589_nm_per_μm": 0.75, "efficiency_of_an_ideal_solar_cell_0.5_μm_thick_by_direct_absorption_percent": 14.6}, "structure": {"cell": {"a": 12.993, "b": 7.074, "c": 7.261, "beta": 123.14}, "sites": [["K", "4i", 0.2503, 0, 0.8045], ["Mo", "2a", 0, 0, 0], ["I", "4i", 0.2534, 0, 0.3221], ["Cl", "8j", 0.032, 0.2377, 0.8035]], "relaxed_in": "r²SCAN+U+rVV10 (U = 2.7 eV on Mo)", "starting_structure": "a calculated one from the Alexandria database"}, "ground_state": {"method": "r²SCAN+U+rVV10", "program": "dft", "energy_above_hull_meV_per_atom": 98, "magnetic_order": "antiferromagnetic"}, "notes_on_the_results": {"notes": ["Every transition is moved up by 0.42 eV, which makes the least direct gap 1.27 eV, as in HSE06. That is also its band gap.", "The transition across r²SCAN+U+rVV10's least direct gap is forbidden or nearly so: its Kane energy 2|p|²/m is under 0.01 eV. The first transition at that point whose mean Kane energy is 1 eV or more lies 2.79 eV higher.", "Direct absorption that is under 1 per μm, but can still matter in a thick piece, begins at the least direct gap of 1.27 eV.", "Some polarisation reaches 1 per μm at 1.60 eV, but from 1.84 to 2.02 eV none does, and only at 3.44 eV do they all. The first polarisation lies at 8° from c and the last nearly perpendicular to the bc plane, 88° apart. In between, the strongest absorption falls back to 0.60 per μm, at 2.28 eV.", "Up to 8 eV, the mean ε₂, smoothed by 0.1 eV, has peaks of 0.21 at 1.7 eV, 4.8 at 4.3 eV, 1.8 at 5.5 eV and 2.7 at 6.6 eV.", "Light of 589 nm lies above the direct gap, so the index there is the real part of a complex one, which we haven't tested and which can change fast with the wavelength. The mean index rises by 0.1282 from 656 to 486 nm, for an Abbe number of 8.8, which doesn't count, since the crystal absorbs at or near those wavelengths.", "Sunlight (AM1.5G) offers 36.8 mA/cm² above the band gap of 1.27 eV, of which a film 500 nm thick on a mirror, with no reflection at its front, absorbs 16.7. With only the radiative loss of a perfect absorber with that gap, a film's efficiency would be 14.6%.", "A weaker band lies below the main absorption, and the onset at 1 per μm may be either's.", "The remaining notes are on the crystal's structure and ground state.", "The gap in r²SCAN+U+rVV10 may be too narrow, but a U on Mo or W can also open a gap in a crystal that is really a metal."]}, "run_times": {"this_property": ["HSE06 single point with band energies (18 atoms, 18 k-points, bands at 6 k-points, spin-polarised): 45 s on 16 vCPUs (AMD EPYC).", "HSE06 single point with band energies (18 atoms, 18 k-points, bands at 6 k-points, spin-polarised): 54 s on 32 vCPUs (Intel Xeon).", "PBEsol+U single point, 2 runs (18 atoms, 4 k-points, spin-polarised): 9 to 12 s each on 4 vCPUs (Intel Xeon).", "PBEsol+U search for the lowest filling of the orbitals (18 atoms, 4 k-points, spin-polarised, light settings): 87 s on 4 vCPUs (Intel Xeon).", "r²SCAN+U+rVV10 single point with independent-particle optics (18 atoms, 72 k-points, 202 bands, k·p interpolation between the k-points, spin-polarised): 91 s on 16 vCPUs (Intel Xeon).", "r²SCAN+U+rVV10 single point with independent-particle optics (18 atoms, 72 k-points, 1 k-point for the optics, 39 empty bands, spin-polarised): 75 s on 16 vCPUs (Intel Xeon).", "Together these used 92 vCPU-minutes."]}}